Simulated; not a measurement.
{"series": "Li on Zn in ZnTe", "what_changes": "the dopant's concentration, and with it the shape of its ordered array", "about": "These values are gathered from the members' own records, and the series may have further members that aren't given here. A pair of members is compared in the methods that have both. The methods disagree on it if two put it in opposite orders, each by more than any stated margin, and it's otherwise too close to tell if one is within that margin. Signs are counted likewise. A percentage is null where the mean size is within the margin. Agreement between methods doesn't show that they're right.", "quantities": [{"quantity": "free electrons for each dopant, with holes negative", "methods_and_checks": ["Plane-wave PAW calculations in VASP 6.6.1 (our patched build) of ordered supercells with the undoped lattice, on r²SCAN's structures (with rVV10 in a layered host), with no spin–orbit coupling. Our own script unfolds their bands onto the host's."], "members": [{"member": "1.56% of the Zn sites (2.8×10²⁰ cm⁻³)", "r²SCAN": -1.0, "TASK": -1.0, "LAK": -1.0}, {"member": "3.12% of the Zn sites (5.6×10²⁰ cm⁻³)", "r²SCAN": -1.0, "TASK": -1.0, "LAK": -1.0}, {"member": "6.25% of the Zn sites (1.1×10²¹ cm⁻³)", "HSE06": -1.0, "r²SCAN": -1.0, "TASK": -1.0, "LAK": -1.0}], "agreement": {"margin": 0.15, "all methods": {"on_each_member's_sign": {"agree": 3, "disagree": 0}, "on_each_pair's_order": {"agree": 0, "disagree": 0, "too_close_to_tell": 3}}, "TASK against r²SCAN": {"on_each_member's_sign": {"agree": 3, "disagree": 0}, "on_each_pair's_order": {"agree": 0, "disagree": 0, "too_close_to_tell": 3}, "mean_difference": 0.0, "mean_absolute_difference_as_percent_of_the_mean_size": 0.0, "mean_absolute_difference_in_changes_between_members_as_percent_of_their_mean_size": null}, "LAK against r²SCAN": {"on_each_member's_sign": {"agree": 3, "disagree": 0}, "on_each_pair's_order": {"agree": 0, "disagree": 0, "too_close_to_tell": 3}, "mean_difference": 0.0, "mean_absolute_difference_as_percent_of_the_mean_size": 0.0, "mean_absolute_difference_in_changes_between_members_as_percent_of_their_mean_size": null}}}, {"quantity": "the change in the gap between the host's band edges, at the undoped lattice, in eV", "methods_and_checks": ["Plane-wave PAW calculations in VASP 6.6.1 (our patched build) of ordered supercells with the undoped lattice, on r²SCAN's structures (with rVV10 in a layered host), with no spin–orbit coupling. Our own script unfolds their bands onto the host's. None of these functionals has the carriers' dynamical screening, which narrows a real doped crystal's gap, and only the hybrid has part of their exchange. The gap's narrowing by carriers missed our check: for Si in β-Ga₂O₃ and Zn in GaAs, HSE06 gave only about 12% of that inferred from measurements, and the meta-GGAs about 5%. For 11 isovalent dopants in tetrahedral hosts and In₂O₃, HSE06's change of gap, with the lattice free, always had the measured sign, and a median error of 0.02 eV, or 18% (15 to 34% in the meta-GGAs). It missed our check on the differences between one host's dopants. The array's shape matters. For 147 dopants in two shapes of cell, scaled to one concentration, r²SCAN's change of gap differed by a median of 0.012 eV (28% of it), and for one in ten by over 0.04 eV, or more than its own size. The edges are the host's own, at Γ and at Γ, and each is the mean of any states that the dopant splits, at one k-point of the cell. Its own states, a split-off one or another valley may lie further into the gap."], "members": [{"member": "1.56% of the Zn sites (2.8×10²⁰ cm⁻³)", "r²SCAN": 0.005, "TASK": 0.002, "LAK": 0.0}, {"member": "3.12% of the Zn sites (5.6×10²⁰ cm⁻³)", "r²SCAN": 0.026, "TASK": 0.015, "LAK": 0.015}, {"member": "6.25% of the Zn sites (1.1×10²¹ cm⁻³)", "HSE06": 0.065, "r²SCAN": 0.095, "TASK": 0.099, "LAK": 0.077}], "agreement": {"margin": 0.01, "all methods": {"on_each_member's_sign": {"agree": 2, "disagree": 0, "too_close_to_tell": 1}, "on_each_pair's_order": {"agree": 3, "disagree": 0}}, "TASK against r²SCAN": {"on_each_member's_sign": {"agree": 2, "disagree": 0, "too_close_to_tell": 1}, "on_each_pair's_order": {"agree": 3, "disagree": 0}, "mean_difference": -0.00333, "mean_absolute_difference_as_percent_of_the_mean_size": 14.3, "mean_absolute_difference_in_changes_between_members_as_percent_of_their_mean_size": 16.7}, "LAK against r²SCAN": {"on_each_member's_sign": {"agree": 2, "disagree": 0, "too_close_to_tell": 1}, "on_each_pair's_order": {"agree": 3, "disagree": 0}, "mean_difference": -0.0113, "mean_absolute_difference_as_percent_of_the_mean_size": 27.0, "mean_absolute_difference_in_changes_between_members_as_percent_of_their_mean_size": 14.4}}}, {"quantity": "the change in the gap once the lattice is free, in eV", "methods_and_checks": ["Plane-wave PAW calculations in VASP 6.6.1 (our patched build) of ordered supercells with the undoped lattice, on r²SCAN's structures (with rVV10 in a layered host), with no spin–orbit coupling. Our own script unfolds their bands onto the host's. None of these functionals has the carriers' dynamical screening, which narrows a real doped crystal's gap, and only the hybrid has part of their exchange. The gap's narrowing by carriers missed our check: for Si in β-Ga₂O₃ and Zn in GaAs, HSE06 gave only about 12% of that inferred from measurements, and the meta-GGAs about 5%. For 11 isovalent dopants in tetrahedral hosts and In₂O₃, HSE06's change of gap, with the lattice free, always had the measured sign, and a median error of 0.02 eV, or 18% (15 to 34% in the meta-GGAs). It missed our check on the differences between one host's dopants. The array's shape matters. For 147 dopants in two shapes of cell, scaled to one concentration, r²SCAN's change of gap differed by a median of 0.012 eV (28% of it), and for one in ten by over 0.04 eV, or more than its own size. The edges are the host's own, at Γ and at Γ, and each is the mean of any states that the dopant splits, at one k-point of the cell. Its own states, a split-off one or another valley may lie further into the gap. To that is added the undoped host's change of gap, in r²SCAN, under the strain that would free the doped cell."], "members": [{"member": "1.56% of the Zn sites (2.8×10²⁰ cm⁻³)", "r²SCAN": 0.007, "TASK": 0.004, "LAK": 0.002}, {"member": "3.12% of the Zn sites (5.6×10²⁰ cm⁻³)", "r²SCAN": 0.03, "TASK": 0.018, "LAK": 0.019}, {"member": "6.25% of the Zn sites (1.1×10²¹ cm⁻³)", "HSE06": 0.072, "r²SCAN": 0.102, "TASK": 0.105, "LAK": 0.084}], "agreement": {"margin": 0.01, "all methods": {"on_each_member's_sign": {"agree": 2, "disagree": 0, "too_close_to_tell": 1}, "on_each_pair's_order": {"agree": 3, "disagree": 0}}, "TASK against r²SCAN": {"on_each_member's_sign": {"agree": 2, "disagree": 0, "too_close_to_tell": 1}, "on_each_pair's_order": {"agree": 3, "disagree": 0}, "mean_difference": -0.004, "mean_absolute_difference_as_percent_of_the_mean_size": 12.9, "mean_absolute_difference_in_changes_between_members_as_percent_of_their_mean_size": 15.8}, "LAK against r²SCAN": {"on_each_member's_sign": {"agree": 2, "disagree": 0, "too_close_to_tell": 1}, "on_each_pair's_order": {"agree": 3, "disagree": 0}, "mean_difference": -0.0113, "mean_absolute_difference_as_percent_of_the_mean_size": 24.5, "mean_absolute_difference_in_changes_between_members_as_percent_of_their_mean_size": 13.7}}}, {"quantity": "the Fermi level's depth into the valence band, in eV", "methods_and_checks": ["Plane-wave PAW calculations in VASP 6.6.1 (our patched build) of ordered supercells with the undoped lattice, on r²SCAN's structures (with rVV10 in a layered host), with no spin–orbit coupling. Our own script unfolds their bands onto the host's. The rise of the absorption edge, or of the Fermi level over the valence edge, missed our check: for 10 donors in oxides and GaN, HSE06's was always above the measured one, by a median of 0.24 eV, or 82%, and the meta-GGAs' by 0.23 to 0.29 eV. It had the right order in 39 of the 41 pairs of one lab's samples that differ by over 0.05 eV. Between two shapes of cell, for 120 donors and acceptors in r²SCAN, the dopant's effect on the Fermi level differed by a median of 0.006 eV (2% of its depth), and for one in ten by over 0.04 eV (9%). Its effect on the mass differed by under 4% of the mass for nine in ten."], "members": [{"member": "1.56% of the Zn sites (2.8×10²⁰ cm⁻³)", "r²SCAN": 0.099, "TASK": 0.101, "LAK": 0.1}, {"member": "3.12% of the Zn sites (5.6×10²⁰ cm⁻³)", "r²SCAN": 0.154, "TASK": 0.158, "LAK": 0.155}, {"member": "6.25% of the Zn sites (1.1×10²¹ cm⁻³)", "HSE06": 0.244, "r²SCAN": 0.234, "TASK": 0.239, "LAK": 0.236}], "agreement": {"margin": 0.03, "all methods": {"on_each_member's_sign": {"agree": 3, "disagree": 0}, "on_each_pair's_order": {"agree": 3, "disagree": 0}}, "TASK against r²SCAN": {"on_each_member's_sign": {"agree": 3, "disagree": 0}, "on_each_pair's_order": {"agree": 3, "disagree": 0}, "mean_difference": 0.00367, "mean_absolute_difference_as_percent_of_the_mean_size": 2.3, "mean_absolute_difference_in_changes_between_members_as_percent_of_their_mean_size": 2.2}, "LAK against r²SCAN": {"on_each_member's_sign": {"agree": 3, "disagree": 0}, "on_each_pair's_order": {"agree": 3, "disagree": 0}, "mean_difference": 0.00133, "mean_absolute_difference_as_percent_of_the_mean_size": 0.8, "mean_absolute_difference_in_changes_between_members_as_percent_of_their_mean_size": 0.7}}}, {"quantity": "the holes' optical mass, in free electron masses", "methods_and_checks": ["Plane-wave PAW calculations in VASP 6.6.1 (our patched build) of ordered supercells with the undoped lattice, on r²SCAN's structures (with rVV10 in a layered host), with no spin–orbit coupling. Our own script unfolds their bands onto the host's. The masses missed our check against measured plasma energies: for 10 pairs of host and dopant, HSE06's median error was 32%, and the meta-GGAs' 19 to 34%. In HSE06, Mo in In₂O₃ got no mass, and counts as a miss. P in Ge was within 1%, Sn in In₂O₃ about 10% too light, C in GaAs 45% too heavy, and Nb in SrTiO₃ 65% too light. Two labs' masses for Al in ZnO themselves differ by a factor of 1.8. Between two shapes of cell, for 120 donors and acceptors in r²SCAN, the dopant's effect on the Fermi level differed by a median of 0.006 eV (2% of its depth), and for one in ten by over 0.04 eV (9%). Its effect on the mass differed by under 4% of the mass for nine in ten."], "members": [{"member": "1.56% of the Zn sites (2.8×10²⁰ cm⁻³)", "r²SCAN": 0.513, "TASK": 0.514, "LAK": 0.52}, {"member": "3.12% of the Zn sites (5.6×10²⁰ cm⁻³)", "r²SCAN": 0.528, "TASK": 0.526, "LAK": 0.533}, {"member": "6.25% of the Zn sites (1.1×10²¹ cm⁻³)", "HSE06": 0.55, "r²SCAN": 0.568, "TASK": 0.568, "LAK": 0.573}], "agreement": {"margin": 0.04, "all methods": {"on_each_member's_sign": {"agree": 3, "disagree": 0}, "on_each_pair's_order": {"agree": 1, "disagree": 0, "too_close_to_tell": 2}}, "TASK against r²SCAN": {"on_each_member's_sign": {"agree": 3, "disagree": 0}, "on_each_pair's_order": {"agree": 1, "disagree": 0, "too_close_to_tell": 2}, "mean_difference": -0.000333, "mean_absolute_difference_as_percent_of_the_mean_size": 0.2, "mean_absolute_difference_in_changes_between_members_as_percent_of_their_mean_size": null}, "LAK against r²SCAN": {"on_each_member's_sign": {"agree": 3, "disagree": 0}, "on_each_pair's_order": {"agree": 1, "disagree": 0, "too_close_to_tell": 2}, "mean_difference": 0.00567, "mean_absolute_difference_as_percent_of_the_mean_size": 1.1, "mean_absolute_difference_in_changes_between_members_as_percent_of_their_mean_size": null}}}, {"quantity": "the holes' optical mass over that of the undoped host's rigid bands with as many, less one, in %", "methods_and_checks": ["Plane-wave PAW calculations in VASP 6.6.1 (our patched build) of ordered supercells with the undoped lattice, on r²SCAN's structures (with rVV10 in a layered host), with no spin–orbit coupling. Our own script unfolds their bands onto the host's. Between two shapes of cell, for 120 donors and acceptors in r²SCAN, the dopant's effect on the Fermi level differed by a median of 0.006 eV (2% of its depth), and for one in ten by over 0.04 eV (9%). Its effect on the mass differed by under 4% of the mass for nine in ten."], "members": [{"member": "1.56% of the Zn sites (2.8×10²⁰ cm⁻³)", "r²SCAN": 3.0, "TASK": 3.0, "LAK": 3.0}, {"member": "3.12% of the Zn sites (5.6×10²⁰ cm⁻³)", "r²SCAN": 3.0, "TASK": 3.0, "LAK": 3.0}, {"member": "6.25% of the Zn sites (1.1×10²¹ cm⁻³)", "HSE06": 4.0, "r²SCAN": 6.0, "TASK": 7.0, "LAK": 6.0}], "agreement": {"margin": 8.0, "all methods": {"on_each_member's_sign": {"agree": 0, "disagree": 0, "too_close_to_tell": 3}, "on_each_pair's_order": {"agree": 0, "disagree": 0, "too_close_to_tell": 3}}, "TASK against r²SCAN": {"on_each_member's_sign": {"agree": 0, "disagree": 0, "too_close_to_tell": 3}, "on_each_pair's_order": {"agree": 0, "disagree": 0, "too_close_to_tell": 3}, "mean_difference": 0.333, "mean_absolute_difference_as_percent_of_the_mean_size": null, "mean_absolute_difference_in_changes_between_members_as_percent_of_their_mean_size": null}, "LAK against r²SCAN": {"on_each_member's_sign": {"agree": 0, "disagree": 0, "too_close_to_tell": 3}, "on_each_pair's_order": {"agree": 0, "disagree": 0, "too_close_to_tell": 3}, "mean_difference": 0.0, "mean_absolute_difference_as_percent_of_the_mean_size": null, "mean_absolute_difference_in_changes_between_members_as_percent_of_their_mean_size": null}}}, {"quantity": "the rise of the vertical absorption edge with holes, at the undoped lattice, in eV", "methods_and_checks": ["Plane-wave PAW calculations in VASP 6.6.1 (our patched build) of ordered supercells with the undoped lattice, on r²SCAN's structures (with rVV10 in a layered host), with no spin–orbit coupling. Our own script unfolds their bands onto the host's. None of these functionals has the carriers' dynamical screening, which narrows a real doped crystal's gap, and only the hybrid has part of their exchange. The rise of the absorption edge, or of the Fermi level over the valence edge, missed our check: for 10 donors in oxides and GaN, HSE06's was always above the measured one, by a median of 0.24 eV, or 82%, and the meta-GGAs' by 0.23 to 0.29 eV. It had the right order in 39 of the 41 pairs of one lab's samples that differ by over 0.05 eV."], "members": [{"member": "1.56% of the Zn sites (2.8×10²⁰ cm⁻³)", "r²SCAN": 0.182, "TASK": 0.176, "LAK": 0.177}, {"member": "3.12% of the Zn sites (5.6×10²⁰ cm⁻³)", "r²SCAN": 0.302, "TASK": 0.284, "LAK": 0.29}, {"member": "6.25% of the Zn sites (1.1×10²¹ cm⁻³)", "HSE06": 0.498, "r²SCAN": 0.515, "TASK": 0.509, "LAK": 0.497}], "agreement": {"margin": 0.03, "all methods": {"on_each_member's_sign": {"agree": 3, "disagree": 0}, "on_each_pair's_order": {"agree": 3, "disagree": 0}}, "TASK against r²SCAN": {"on_each_member's_sign": {"agree": 3, "disagree": 0}, "on_each_pair's_order": {"agree": 3, "disagree": 0}, "mean_difference": -0.01, "mean_absolute_difference_as_percent_of_the_mean_size": 3.0, "mean_absolute_difference_in_changes_between_members_as_percent_of_their_mean_size": 3.6}, "LAK against r²SCAN": {"on_each_member's_sign": {"agree": 3, "disagree": 0}, "on_each_pair's_order": {"agree": 3, "disagree": 0}, "mean_difference": -0.0117, "mean_absolute_difference_as_percent_of_the_mean_size": 3.5, "mean_absolute_difference_in_changes_between_members_as_percent_of_their_mean_size": 3.9}}}, {"quantity": "the lattice's mean linear strain over the dopants' density, in Å³", "methods_and_checks": ["r²SCAN in VASP 6.6.1 (our patched build): the stress of an ordered supercell, relaxed at the undoped lattice, over the host's stiffness. Against measured lattices, for 17 dopants in Si, Ge, diamond, GaAs, GaSb and two oxides, the median error in the strain over the dopants' density was 0.25 Å³, or 9%, with every sign right, which passed our check. In those oxides, Nb's in SrTiO₃ was 1% too large, and Sn's in In₂O₃ 37% too small. It has no layered host."], "members": [{"member": "1.56% of the Zn sites (2.8×10²⁰ cm⁻³)", "r²SCAN": -0.47}, {"member": "3.12% of the Zn sites (5.6×10²⁰ cm⁻³)", "r²SCAN": -0.4}, {"member": "6.25% of the Zn sites (1.1×10²¹ cm⁻³)", "r²SCAN": -0.4}]}]}